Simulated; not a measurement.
{"reaction": "Zr(OMe)3(OEt) → ZrH(OMe)3 + MeCHO", "what": "β-Hydride elimination from OEt in ethoxotrimethoxozirconium, in the gas", "ligands": {"OMe": "methoxo", "OEt": "ethoxo"}, "about": "Each species is calculated as one uncharged molecule in vacuum, in its lowest form found, whatever its form in a real solid, liquid or vapour. Molecules are chosen to fill series, and some have never been made.", "series": ["β-Hydride elimination from OEt in M(OMe)3(OEt), in the gas", "β-Hydride elimination from X in Zr(OMe)3X, in the gas", "β-Hydride elimination from OEt in Zr(OEt)Z3, in the gas"], "method": {"program": "The DFT code, in Gaussian basis sets, with all electrons and scalar relativity (X2C).", "structures": "Shapes, conformers and spins were searched with the learned potential OrbMol-v2. The lowest few of each spin were then relaxed in PBE0-D3(BJ), which also gave the harmonic vibrations. That used x2c-TZVPPall on C and H, and the energies' basis on other atoms.", "energies": "Single points on those structures, each with a search for lower electronic states, in x2c-TZVPPall (quadruple zeta from K on) with added diffuse functions, and with no counterpoise correction. Open shells are unrestricted, and so is a singlet where that lowers it. Each species has the spin that is lowest in ωB97M-V, which is the main method. ωB97M(2) is a double hybrid.", "CCSD(T)": "On restricted Hartree–Fock orbitals, in x2c-TZVPPall, plus MP2's change on going to x2c-QZVPPall with added diffuse functions. Hf to Hg instead have cc-pwCVTZ-PP and cc-pwCVQZ-PP, with core potentials. The valence is correlated, with any shells just under it, and the rest is frozen. It isn't extrapolated to a complete basis.", "thermal_terms": "An ideal gas at 1 bar, of rigid rotors with PBE0-D3(BJ)'s unscaled harmonic vibrations. The entropy of modes under about 100 cm⁻¹ is damped by Grimme's formula. Only one conformer counts, so entropies and free energies of floppy molecules are rough. All the methods share these terms, and the spin–orbit shift.", "charges_and_bond_orders": "Intrinsic charges and spin populations come from the DFT code's own form of intrinsic atomic orbitals, and bond orders are Wiberg–Mayer indices in similar orbitals.", "spin_orbit_coupling": "Its shift is that of self-consistent two-component PBE0, in a triple-zeta basis with spin–orbit core potentials on heavy atoms. A light degenerate radical has its first-order lowering instead, and a free F, Cl or Br atom has its hydride's shift plus that lowering (an atom's from the DFT code's built-in PBE atom)."}, "check_against_measurements": "This kind of step is unchecked, as the check had no such case. On 16 measured enthalpies of reductive elimination (of H2, CH4, SiH4 or a halogen, mostly from groups 13 and 14), ωB97M-V is off by a mean of 11 kJ/mol (3.7%), and passes the marks that were set beforehand.", "check_of_the_search": "Of 139 random reactions that were searched again, with 2.5 times the effort and other random starts, 0 of 263 species and 2 of 32 saddles came out over 4 kJ/mol lower. The largest fall in a barrier was 41 kJ/mol (13%). The reaction enthalpies moved by a mean of 0.1 kJ/mol (0.04%). That leaves out 1 whose repeat hadn't ended.", "products_less_reactants": {"enthalpy_at_298_K_kJ_per_mol": {"ωB97M-V": 225.4, "PBE0-D3(BJ)": 233.0, "r²SCAN-D4": 231.0, "ωB97M(2)": 228.2, "CCSD(T)": 230.1}, "agreement": "The 5 values agree on its sign. They span 8 kJ/mol, or 3% of ωB97M-V's.", "its_parts_kJ_per_mol": {"ωB97M-V electronic energy": 246.4, "spin–orbit shift": 0.0, "PBE0-D3(BJ) zero-point energy": -21.0, "heating to 298 K": 0.1}, "PBE0-D3(BJ)_entropy_at_298_K_J_per_mol_K": 158, "ωB97M-V_Gibbs_energy_at_1_bar_kJ_per_mol": {"298 K": 178, "500 K": 142, "700 K": 105}, "D3(BJ)_dispersion's_part_of_PBE0's_value_kJ_per_mol": 8.2}, "barrier": {"path": "One step, in the reactant's spin, in which a hydrogen moves from the ligand's β carbon to the centre, through a four-membered ring. No other mechanism was searched, and one may be faster.", "search": "It's the lowest found in 40 tries with the learned potential OrbMol-v2, refined in ωB97M-V. Only the potential's own saddle, which lies close by, was followed downhill to both sides. ", "check_against_measurements": "This reaction counts as unchecked, as the check had too few cases like it. A check on 9 measured activation energies (of β-hydride elimination from alkyls of B, Al and Ga, and of the decay of SiH4, Si2H6 and GeH4) missed its marks, as only 5 gave a saddle in PBE0. With ωB97M-V added for such saddles, 9 of the same cases give one, and ωB97M-V is off by a mean of 10 kJ/mol (6.3%), and most on Si2H6, whose saddle lies under its products. Its changes between like molecules are 83% off, and too few are clear for a verdict.", "notes": ["PBE0-D3(BJ) gave no saddle here that could be followed down to both sides, so for this barrier the structures and vibrations of the saddle and the reactants are ωB97M-V's.", "In enthalpy the saddle lies below the separate products, so parting those takes more than this barrier."], "from_the_separate_reactants_to_the_saddle_without_tunnelling": {"enthalpy_at_298_K_kJ_per_mol": {"ωB97M-V": 197.8, "PBE0-D3(BJ)": 204.8, "r²SCAN-D4": 194.2, "ωB97M(2)": 202.6, "CCSD(T)": 204.7}, "agreement": "The 5 values agree on its sign. They span 11 kJ/mol, or 5% of ωB97M-V's.", "its_parts_kJ_per_mol": {"ωB97M-V electronic energy": 215.9, "spin–orbit shift": 0.0, "ωB97M-V zero-point energy": -16.1, "heating to 298 K": -2.0}, "ωB97M-V_entropy_at_298_K_J_per_mol_K": -15, "ωB97M-V_Gibbs_energy_at_1_bar_kJ_per_mol": {"298 K": 202, "500 K": 203, "700 K": 202}, "D3(BJ)_dispersion's_part_of_PBE0's_value_kJ_per_mol": -4.7}, "saddle_in_ωB97M-V_with_PBE0's_charges_and_orders": {"imaginary_wavenumber_cm⁻¹": 74, "breaking": [{"bond": "C–H", "length_Å": 2.233, "order": 0.11}, {"bond": "Zr–O", "length_Å": 2.419, "order": 0.22}], "forming": [{"bond": "Zr–H", "length_Å": 1.923, "order": 0.65}], "moving_hydrogen's_intrinsic_charge_e": -0.37, "centre's_intrinsic_charge_e": 1.48, "atoms_Å": "Zr 0.000 0.000 0.000; C -1.426 -0.195 2.914; O -1.055 -0.383 1.580; H -2.513 -0.250 3.014; H -0.988 -0.968 3.548; H -1.092 0.781 3.277; C -0.805 -2.420 -2.112; O -0.473 -1.405 -1.216; H -1.469 -3.147 -1.638; H -1.314 -2.006 -2.985; H 0.093 -2.941 -2.452; C 3.193 0.270 0.548; O 1.938 -0.016 0.005; H 3.125 1.071 1.290; H 3.881 0.585 -0.240; H 3.614 -0.614 1.031; C -0.930 3.886 0.431; C 0.184 2.899 0.404; O 0.342 2.036 1.262; H -1.720 3.560 1.101; H -0.521 4.838 0.781; H -1.314 4.040 -0.576; H -0.648 1.453 -1.080; H 0.956 3.053 -0.363"}}, "rates": {"method": "Transition-state theory for this one path, with no tunnelling or recrossing. It's capped where the step or its reverse would outrun the collisions of hard spheres 5 Å across. It's the forward rate alone, in the high-pressure limit, so a small molecule at a reactor's pressure can be far slower, and a surface far faster. The rates aren't checked against measurements, and an error of 10 kJ/mol changes one 8-fold at 300 °C. The methods share their entropies, whose error can be tenfold too, and isn't in the spread.", "200 °C": {"log10_of_the_rate_per_s": {"ωB97M-V": -9.4, "PBE0-D3(BJ)": -10.2, "r²SCAN-D4": -9.0, "ωB97M(2)": -9.9, "CCSD(T)": -10.1}, "spread_across_methods_in_powers_of_ten": 1.2, "in_ωB97M-V": {"set_by": "the saddle", "ΔH_kJ_per_mol": 198, "log10_of_the_prefactor_of_exp(−ΔH/RT)_per_s": 12.5}}, "300 °C": {"log10_of_the_rate_per_s": {"ωB97M-V": -5.4, "PBE0-D3(BJ)": -6.0, "r²SCAN-D4": -5.1, "ωB97M(2)": -5.8, "CCSD(T)": -6.0}, "spread_across_methods_in_powers_of_ten": 1.0, "in_ωB97M-V": {"set_by": "the saddle", "ΔH_kJ_per_mol": 198, "log10_of_the_prefactor_of_exp(−ΔH/RT)_per_s": 12.7}}, "400 °C": {"log10_of_the_rate_per_s": {"ωB97M-V": -2.5, "PBE0-D3(BJ)": -3.1, "r²SCAN-D4": -2.3, "ωB97M(2)": -2.9, "CCSD(T)": -3.1}, "spread_across_methods_in_powers_of_ten": 0.8, "in_ωB97M-V": {"set_by": "the saddle", "ΔH_kJ_per_mol": 198, "log10_of_the_prefactor_of_exp(−ΔH/RT)_per_s": 12.8}}}, "species": [{"species": "Zr(OMe)3(OEt)", "name": "ethoxotrimethoxozirconium", "formula": "C5H14O4Zr", "spin": "singlet", "starts_relaxed": {"by the learned potential": 40, "by DFT, until clearly higher": 3}, "in_PBE0-D3(BJ)": {"bonds_to_the_centre": [{"ligand": "OMe", "count": 3, "distances_Å": {"Zr–O": 1.926}, "bond_order": 0.95, "relaxed_force_constant_N_per_m": 377, "ligand's_intrinsic_charge_e": -0.4}, {"ligand": "OEt", "count": 1, "distances_Å": {"Zr–O": 1.925}, "bond_order": 0.95, "relaxed_force_constant_N_per_m": 373, "ligand's_intrinsic_charge_e": -0.4}], "angles_degrees": {"O–Zr–O": [109, 110]}, "centre's_charge_e": {"intrinsic": 1.61, "Bader": 2.65}, "dipole_moment_D": 0.15, "highest_filled_level_eV": -7.48, "orbital_gap_eV": 7.21, "zero_point_energy_kJ_per_mol": 508.4, "entropy_at_298_K_J_per_mol_K": 568, "strongest_harmonic_infrared_bands_[cm⁻¹,km/mol]": [[521, 283], [1204, 706], [1214, 1422], [3001, 472], [3066, 242]], "atoms_Å": "Zr 0.000 0.000 0.000; C -1.554 -0.759 2.823; O -0.902 -0.450 1.641; H -0.881 -1.277 3.515; H -1.917 0.149 3.317; H -2.415 -1.410 2.634; C -1.432 -1.608 -2.515; O -0.829 -0.934 -1.465; H -1.598 -0.936 -3.364; H -0.805 -2.439 -2.856; H -2.401 -2.017 -2.211; C 3.195 -0.840 0.207; O 1.854 -0.507 0.120; H 3.820 0.059 0.233; H 3.504 -1.443 -0.655; H 3.395 -1.419 1.115; C -0.966 3.494 -1.883; C -0.240 3.255 -0.577; O -0.122 1.899 -0.296; H -1.973 3.073 -1.846; H -1.048 4.564 -2.087; H -0.431 3.025 -2.711; H 0.760 3.703 -0.619; H -0.777 3.748 0.243"}}, {"species": "ZrH(OMe)3", "name": "hydridotrimethoxozirconium", "formula": "C3H10O3Zr", "spin": "singlet", "starts_relaxed": {"by the learned potential": 32, "by DFT, until clearly higher": 1}, "in_PBE0-D3(BJ)": {"bonds_to_the_centre": [{"ligand": "H", "count": 1, "distances_Å": {"Zr–H": 1.874}, "bond_order": 0.83, "relaxed_force_constant_N_per_m": 151, "ligand's_intrinsic_charge_e": -0.36}, {"ligand": "OMe", "count": 3, "distances_Å": {"Zr–O": 1.913}, "bond_order": 1.01, "relaxed_force_constant_N_per_m": 387, "ligand's_intrinsic_charge_e": -0.37}], "angles_degrees": {"H–Zr–O": [106], "O–Zr–O": [113]}, "centre's_charge_e": {"intrinsic": 1.47, "Bader": 2.5}, "dipole_moment_D": 2.9, "highest_filled_level_eV": -7.35, "orbital_gap_eV": 7.01, "zero_point_energy_kJ_per_mol": 341.6, "entropy_at_298_K_J_per_mol_K": 464, "strongest_harmonic_infrared_bands_[cm⁻¹,km/mol]": [[582, 430], [1206, 1340], [1632, 380], [3012, 315], [3082, 199]], "atoms_Å": "Zr 0.000 0.000 0.000; H -0.696 -1.569 -0.754; C 2.062 -0.812 2.438; O 1.179 -0.575 1.393; H 1.686 -0.382 3.371; H 2.193 -1.888 2.585; H 3.043 -0.373 2.226; C -2.488 1.809 1.182; O -1.511 0.974 0.655; H -2.536 2.751 0.626; H -2.279 2.038 2.232; H -3.468 1.327 1.125; C 1.611 1.687 -2.327; O 0.908 0.903 -1.421; H 1.586 1.231 -3.321; H 1.172 2.687 -2.398; H 2.657 1.790 -2.023"}}, {"species": "MeCHO", "name": "acetaldehyde", "formula": "C2H4O", "smiles": "CC=O", "spin": "singlet"}], "run_times": ["search over shapes, conformers and spins, with the learned potential OrbMol-v2, 3 runs (7 to 24 atoms): 18 to 134 s each on 4 vCPUs (AMD EPYC).", "PBE0-D3(BJ) relaxations and vibrations, in the DFT code, 2 runs (17 to 24 atoms): 176 to 298 s each on 8 vCPUs (AMD EPYC).", "single points in four functionals, with PBE0's charges and bond orders, in the DFT code, 4 runs (17 to 24 atoms): 104 to 203 s each on 8 vCPUs (AMD EPYC).", "PBE0-D3(BJ) relaxations and vibrations, in the DFT code (7 atoms): 23 s on 4 vCPUs (AMD EPYC).", "single points in four functionals, with PBE0's charges and bond orders, in the DFT code (7 atoms): 18 s on 4 vCPUs (AMD EPYC).", "PBE0 single points without and with spin–orbit coupling, in the DFT code, 3 runs (24 atoms): 11 to 25 s each on 8 vCPUs (AMD EPYC).", "CCSD(T) in a triple-zeta basis, and MP2 in a quadruple-zeta one, in the DFT code, 3 runs (24 atoms): 31 to 32 s each on one H200.", "PBE0 single points without and with spin–orbit coupling, in the DFT code, 2 runs (7 to 17 atoms): 4 to 13 s each on 4 vCPUs (AMD EPYC).", "CCSD(T) in a triple-zeta basis, and MP2 in a quadruple-zeta one, in the DFT code (17 atoms): 329 s on 16 vCPUs (AMD EPYC).", "CCSD(T) in a triple-zeta basis, and MP2 in a quadruple-zeta one, in the DFT code (7 atoms): 10 s on 4 vCPUs (AMD EPYC).", "search for the saddle point, with the learned potential OrbMol-v2 (24 atoms): 1,017 s on 4 vCPUs (AMD EPYC).", "PBE0-D3(BJ) saddle search and vibrations, in the DFT code (24 atoms): 700 s on 8 vCPUs (AMD EPYC).", "ωB97M-V saddle search, relaxations and vibrations, in the DFT code (24 atoms): 605 s on 16 vCPUs (AMD EPYC)."]}